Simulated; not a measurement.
{"formula": "KEuS2", "space_group": "R-3m", "property": "relaxed structure and formation energy", "method": {"name": "r²SCAN+rVV10", "program": "dft", "known_error": "On compounds with a large volume per atom in our tests, it missed measured formation enthalpies by 0.06 eV per atom and volumes by 1.7% on average. Its competing phases and elements may have used one too. Put on one zero, their energies agreed within 0.13 meV per atom in nine of ten, but about one magnetic run in fifty ended in another state."}, "notes": ["A learned potential took the relaxation's first steps, and DFT finished it. No distortion of lower symmetry was looked for, except any that an order of spins or orbitals brings, so the crystal may be unstable against one.", "The hull is built from a list of measured and predicted phases of these elements, in the same method. Most of those were relaxed by a learned potential and then loosely by DFT, which in a few left the potential's cell as it was.", "The states at the Fermi level are averaged over about 0.1 eV.", "Our list of phases has no other structure of this formula, so none was compared.", "r²SCAN can make the volume of a compound of divalent Eu 5% too small. It also binds trivalent Eu too weakly, by about 0.6 eV for each Eu atom beyond its usual error, in our test against measurement."], "caution": "Some of these results are doubtful; see the notes after them.", "structure": {"cell": {"a": 4.16, "c": 21.511}, "sites": [["K", "3a", 0, 0, 0], ["Eu", "3b", 0, 0, 0.5], ["S", "6c", 0, 0, 0.2352]], "relaxed_in": "r²SCAN+rVV10", "before_relaxation": {"source": "a measured one from the Crystallography Open Database", "space_group": "R-3m", "cell": {"a": 4.098, "c": 21.821}, "sites": [["K", "3a", 0, 0, 0], ["Eu", "3b", 0, 0, 0.5], ["S", "6c", 0, 0, 0.2354]]}}, "values": {"formation_energy_eV_per_atom": -1.877, "energy_above_hull_meV_per_atom": 20, "cohesive_energy_eV_per_atom": 4.24, "band_gap_eV": 0.0, "states_at_fermi_level_per_eV_per_atom": 0.66, "unenhanced_sommerfeld_coefficient_mJ_per_K2_per_mol_of_atoms": 1.55, "density_g_per_cm3": 3.94, "volume_Å3_per_atom": 26.87, "magnetic_order": "ferromagnetic", "kind_of_order_is_decided_in_this_method": false, "net_moment_μB_per_formula_unit": 6.0, "dimensions_of_bonding": 3, "is_polar": false, "nearest_neighbours_Å": {"Eu–S": 2.82, "K–S": 3.2}, "neighbours": {"K": "6 S at 3.20 Å [KS₆ octahedron, angles 81 to 99°]", "Eu": "6 S at 2.82 Å [EuS₆ octahedron, angles 85 to 95°]", "S": "3 Eu at 2.82 Å and 3 K at 3.20 Å"}, "lowest_mixture_of_other_formulas": [{"formula": "KEu2S3", "space_group": "P6_3/mmc", "share_of_atoms": 0.75, "formation_energy_eV_per_atom": -2.155, "structure_is_by_analogy": true}, {"formula": "K2S2", "space_group": "P-62m", "share_of_atoms": 0.25, "formation_energy_eV_per_atom": -1.119, "structure_is_from": "the Materials Project"}], "energy_above_that_mixture_meV_per_atom": 20}, "measured": ["Measured at 302 K: a = 4.098 Å and c = 21.821 Å (Fábry et al., Acta Crystallographica B, 2014; COD 2105800). The relaxed volume is 1.6% larger. In the measured cell, the relaxed fractional coordinates put every atom within 0.01 Å of its measured place.", "Measured: volume 26.45 Å³/atom (302 K, diffraction)."], "notes_on_the_results": {"notes": ["The formation energy is relative to bcc K, distorted bcc Eu (antiferromagnetic in r²SCAN+rVV10) and orthorhombic S₈.", "The relaxed crystal is itself among the listed phases, one from the Materials Project, and the Materials Project or the COD lists a sample in its space group.", "Its Eu has a moment of about 6 μB, which marks it as trivalent, or nearly so. The real trivalent ion has no moment in its ground state, since its orbital moment, which is left out here, cancels its spin. r²SCAN+rVV10 also puts its one empty majority-spin 4f level at or just above the Fermi level, which closes any real gap or makes it far too narrow.", "The magnetic order is undecided, since the lowest states are too close to rank with confidence.", "It has no gap, as the valence and conduction bands overlap, by at least 0.38 eV. r²SCAN puts europium's filled 4f states too high, which often closes a gap, and then makes its magnetic order unreliable. In that functional the crystal's electrons nearly fill whole bands, so the real one may well be a semiconductor.", "r²SCAN+rVV10 can choose the wrong magnetic order in a metal."]}, "run_times": {"relaxation_and_ground_state": ["r²SCAN+rVV10 single point, 9 runs (spin-polarised): from 6 s (4 atoms, 108 k-points) to 15 s (4 atoms, 1,024 k-points, light settings) on 4 vCPUs (AMD EPYC), summing to 85 s.", "r²SCAN+rVV10 single point, 7 runs (spin-polarised): from 7 s (8 atoms, 128 k-points, light settings) to 18 s (16 atoms, 256 k-points, light settings) on 16 vCPUs, summing to 86 s.", "r²SCAN+rVV10 relaxation, 2 runs (4 atoms, spin-polarised): 8 s (392 k-points, 4 steps) and 16 s (2,048 k-points, 3 steps) on 16 vCPUs (AMD EPYC).", "r²SCAN+rVV10 single point with band energies, 2 runs (4 atoms, 2,048 k-points, spin-polarised): 9 s (bands at 8 k-points) and 15 s (bands at 213 k-points) on 16 vCPUs (AMD EPYC).", "Together these used 41 vCPU-minutes."]}}